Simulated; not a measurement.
{"formula": "TaPd5Cu2", "space_group": "I4/mmm", "property": "shifts of the vibrations at Γ with pressure", "method": {"name": "harmonic modes at Γ, from force constants by perturbation theory in r²SCAN, in cells with 2% less and more volume, with the shape and atoms relaxed", "program": "The DFT code, with our own scripts for the modes and their slopes", "known_error": "In our only test on a metal, Sb, the slope was nearly twice the measured one, while in 14 insulators without moments, half of 62 measured slopes, all under 10 cm⁻¹ per GPa, were met within 0.4."}, "notes": ["A Grüneisen parameter is −d ln ν/d ln V, and a slope is that times the frequency over the bulk modulus, both at zero pressure and 0 K.", "In our tests, two codes' Grüneisen parameters differed by up to 0.15 for lines above 170 cm⁻¹, and mostly by up to 0.4 for those from 90 to 150, and none under 90 was compared. For a line near 90 cm⁻¹ that pressure softens fast, they were −5.9 and −4.4.", "In our tests on 20 non-magnetic metals in r²SCAN, 1.5 times the k-points along each axis changed the highest line's Grüneisen parameter by 3% or less in 18, and by 10 and 14% in the other two.", "The k-points can move a metal's low modes far: in our tests a denser mesh raised one by half in one metal, and made a large imaginary one real in another.", "The values leave out spin–orbit coupling."], "caution": "Some of these results are doubtful; see the notes after them.", "values": {"highest_mode_slope_cm-1_per_GPa": 2.9, "highest_mode_gruneisen_parameter": 2.51, "least_gruneisen_parameter_of_modes_from_50_cm-1": 1.8, "modes": [{"frequency_cm-1": 107, "symmetry": "Eu", "allowed_in": "infrared", "gruneisen_parameter": 2.7, "slope_cm-1_per_GPa": 1.5, "kinetic_energy_and_motion": "Ta 76%"}, {"frequency_cm-1": 112, "symmetry": "Eg", "allowed_in": "Raman", "gruneisen_parameter": 2.5, "slope_cm-1_per_GPa": 1.5, "kinetic_energy_and_motion": "Pd 98%"}, {"frequency_cm-1": 132, "symmetry": "A2u", "allowed_in": "infrared", "gruneisen_parameter": 1.8, "slope_cm-1_per_GPa": 1.2, "kinetic_energy_and_motion": "Ta 65%, Pd 35%"}, {"frequency_cm-1": 136, "symmetry": "Eg", "allowed_in": "Raman", "gruneisen_parameter": 2.3, "slope_cm-1_per_GPa": 1.6, "kinetic_energy_and_motion": "Cu 69%, Pd 31%"}, {"frequency_cm-1": 138, "symmetry": "Eu", "allowed_in": "infrared", "gruneisen_parameter": 2.5, "slope_cm-1_per_GPa": 1.8, "kinetic_energy_and_motion": "Pd 81%, Cu 19%"}, {"frequency_cm-1": 145, "symmetry": "B2u", "allowed_in": "neither Raman nor infrared", "gruneisen_parameter": 2.4, "slope_cm-1_per_GPa": 1.8, "kinetic_energy_and_motion": "Pd 100%"}, {"frequency_cm-1": 156, "symmetry": "B1g", "allowed_in": "Raman", "gruneisen_parameter": 2.1, "slope_cm-1_per_GPa": 1.7, "kinetic_energy_and_motion": "Pd 100%"}, {"frequency_cm-1": 166, "symmetry": "Eu", "allowed_in": "infrared", "gruneisen_parameter": 3.0, "slope_cm-1_per_GPa": 2.6, "kinetic_energy_and_motion": "Cu 53%, Pd 46%"}, {"frequency_cm-1": 167, "symmetry": "A1g", "allowed_in": "Raman", "gruneisen_parameter": 2.3, "slope_cm-1_per_GPa": 2.0, "kinetic_energy_and_motion": "Pd 90%"}, {"frequency_cm-1": 183, "symmetry": "A1g", "allowed_in": "Raman", "gruneisen_parameter": 2.62, "slope_cm-1_per_GPa": 2.5, "kinetic_energy_and_motion": "Cu 90%"}, {"frequency_cm-1": 187, "symmetry": "A2u", "allowed_in": "infrared", "gruneisen_parameter": 2.19, "slope_cm-1_per_GPa": 2.1, "kinetic_energy_and_motion": "Cu 52%, Pd 37%"}, {"frequency_cm-1": 213, "symmetry": "Eu", "allowed_in": "infrared", "gruneisen_parameter": 2.01, "slope_cm-1_per_GPa": 2.2, "kinetic_energy_and_motion": "Pd 96%"}, {"frequency_cm-1": 214, "symmetry": "Eg", "allowed_in": "Raman", "gruneisen_parameter": 2.7, "slope_cm-1_per_GPa": 3.0, "kinetic_energy_and_motion": "Pd 71%, Cu 29%"}, {"frequency_cm-1": 220, "symmetry": "A2u", "allowed_in": "infrared", "gruneisen_parameter": 2.51, "slope_cm-1_per_GPa": 2.9, "kinetic_energy_and_motion": "Pd 65%, Cu 33%"}], "bulk_modulus_GPa": 193, "percent_change_of_axes_for_1_percent_of_volume": {"a": 0.29, "c": 0.43}}, "structure": {"cell": {"a": 3.961, "c": 14.518}, "sites": [["Ta", "2a", 0, 0, 0], ["Pd", "2b", 0, 0, 0.5], ["Pd", "8g", 0, 0.5, 0.1303], ["Cu", "4e", 0, 0, 0.2526]], "relaxed_in": "r²SCAN", "starting_structure": "a guess, made by putting other elements into another crystal's structure, and relaxing or resizing it with learned potentials"}, "ground_state": {"method": "r²SCAN", "program": "dft", "energy_above_hull_meV_per_atom": 0, "magnetic_order": "none"}, "notes_on_the_results": {"notes": ["If it's really a metal, free electrons largely hide the infrared lines.", "A separate calculation of its harmonic spectrum, by frozen waves, found no imaginary mode at its own wavevectors."]}, "run_times": {"this_property": ["r²SCAN relaxation in a fixed cell, 7 runs (8 atoms, 800 k-points): from 5 s to 7 s (both of those: 3 steps) on 16 vCPUs (AMD EPYC), summing to 41 s.", "r²SCAN DFPT Γ-point phonons with their ground state, 3 runs (8 atoms, 800 k-points): 13 to 16 min each on 16 vCPUs (AMD EPYC), summing to 43 min.", "Together these used 12 vCPU-hours."]}}